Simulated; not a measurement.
{"formula": "ScMgB", "space_group": "R-3m", "property": "orbital make-up of the electronic states", "method": {"name": "r²SCAN, with Löwdin's projections of the states", "program": "our DFT code", "known_error": "In our tests on 61 crystals, our DFT code and VASP agreed within 0.05 eV on a centre and 1 point on a share nine times in ten, but another choice of orbitals often changes a share by 10 to 60% of itself, and typically moves a centre by 0.1 eV, or by 0.3 for an early metal's d and 0.7 for a metal's p."}, "notes": ["Our DFT code projects the states on free atoms' orbitals, made orthogonal by Löwdin's method, and our own script averages over energy, so counts and shares are approximate.", "A shell's centre is the mean energy of the middle 80% of its filled states, over all its element's atoms, and its marks are the means around their 10% and 90% points. Its count includes its share of the bonds, so a formally empty shell has one too.", "Energies are from the Fermi level, and states are counted down to −17 eV. A shell may have gaps between its marks, so its centre is a mean and needn't be a level. Weight in a distant band can pull a mark far out, and the centre too.", "Densities of states are of both spins, and are converged to about 5%, except beside narrow peaks and in dips. Those at the Fermi level are averaged over about 0.1 eV, so beside a steep edge they take in its tail.", "The rest of the states lies in shells that aren't named, such as most elements' outer s, or in no orbital, as between the atoms. Most metals' empty p shells aren't projected on, so their neighbours' counts and shares take in part of that weight.", "The d shell of Sc is wide enough to take in part of the neighbours' states, so its weight in the filled states and at the Fermi level can be too high."], "caution": "The crystal's structure or ground state is in some doubt; see the notes after the results.", "values": {"filled_shells": {"Sc 3d": {"electrons_per_atom": 1.9, "centre_eV": -1.66, "lower_mark_eV": -6.0, "upper_mark_eV": -0.2}, "B 2p": {"electrons_per_atom": 2.6, "centre_eV": -3.87, "lower_mark_eV": -8.3, "upper_mark_eV": -1.4}}, "states_at_the_fermi_level_per_eV_per_atom": 0.66, "mean_states_per_eV_per_atom_in_ranges_from_the_fermi_level": {"−1.5 to 0 eV": 0.48, "−0.3 to 0 eV": 0.64, "0 to 0.3 eV": 0.64, "0 to 1.5 eV": 0.44}, "shares_at_the_fermi_level_percent": {"Sc 3d": 63, "B 2p": 7, "the rest": 31}, "states_at_the_fermi_level_per_eV_per_atom_of_its_element": {"Sc 3d": 1.25, "B 2p": 0.13}}, "structure": {"cell": {"a": 3.174, "c": 34.53}, "sites": [["Sc", "6c", 0, 0, 0.0495], ["Mg", "6c", 0, 0, 0.2048], ["B", "6c", 0, 0, 0.3332]], "relaxed_in": "r²SCAN", "starting_structure": "a calculated one from the Alexandria database"}, "ground_state": {"method": "r²SCAN", "program": "our DFT code", "energy_above_hull_meV_per_atom": 23, "magnetic_order": "ferromagnetic", "kind_of_order_is_decided_in_this_method": false}, "notes_on_the_results": {"notes": ["Within 1.5 eV of the Fermi level the density of states, per eV and atom and averaged over about 0.1 eV, is highest (0.67) at −0.10 eV. Within 1.5 eV of the Fermi level it is lowest (0.30) at +1.20 eV.", "The remaining notes are on the crystal's structure and ground state.", "The magnetic order is undecided, since the lowest states are too close to rank with confidence. DFT often gives a metal weak moments that the real one lacks, so this one's may not be real."]}, "run_times": {"this_property": ["Our DFT code, r²SCAN single point with density of states (6 atoms, 13×13×13 k-mesh, 24×24×24 k-mesh for the density of states, spin-polarised): 87 s on 16 vCPUs (Intel Xeon)."]}}